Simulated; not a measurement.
{"formula": "Zn3SnS2F6", "space_group": "P-3m1", "property": "Bader charges", "method": {"name": "r²SCAN, with Bader's analysis of the density", "program": "our DFT code", "known_error": "In our tests on over 100 crystals, our DFT code's and VASP's mean charges of an element differed by 0.01 e in the median, and by about 0.3 e at most, in perchlorates, where our DFT code's match a calculation with all the electrons."}, "notes": ["A Bader charge is not an oxidation state: in a salt it's usually smaller, and in an alloy it also counts how the atoms share the space.", "Our own script averages the atoms' charges, and gives any maximum of the density on a bond between two like atoms of a non-metal or metalloid to those atoms.", "The values leave out spin–orbit coupling.", "The remaining notes are on the crystal's structure and ground state.", "The gap of a halide in r²SCAN is typically 25 to 35% too narrow, by our tests."], "structure": {"cell": {"a": 6.618, "c": 4.778}, "sites": [["Zn", "3e", 0.5, 0, 0], ["Sn", "1b", 0, 0, 0.5], ["S", "2d", "1/3", "2/3", 0.2345], ["F", "6i", 0.1413, 0.8587, 0.741]], "relaxed_in": "r²SCAN", "starting_structure": "a calculated one from the Alexandria database"}, "values": {"mean_charges_e": {"Zn": 1.15, "Sn": 2.83, "S": -0.81, "F": -0.78}, "mean_basin_volumes_Å3": {"Zn": 11.9, "Sn": 9.4, "S": 26.3, "F": 13.9}}, "ground_state": {"method": "r²SCAN", "program": "our DFT code", "energy_above_hull_meV_per_atom": 75, "magnetic_order": "none"}, "run_times": {"this_property": ["Our DFT code, r²SCAN single point with Bader charges (12 atoms, 243 k-points): 14 s on 4 vCPUs (AMD EPYC)."]}}